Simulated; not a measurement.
{"material": "amorphous Ta₇₄Hf₂₀Ti₆ oxide", "family": "amorphous high-κ oxides", "design": {"base": "Ta", "second": "Ti", "second_percent": 6, "third": "Hf", "third_percent": 20, "fourth": null, "fourth_percent": 0, "nitrogen": 0}, "nominal_atomic_percent": {"Hf": 5.93, "O": 70.33, "Ta": 21.96, "Ti": 1.78}, "method": "One cell of this glass, which learned potentials quenched from the melt and DFT then relaxed. One cell's values scatter about the glass's. Springs kept the hot anions from pairing. So fast a quench leaves more disorder than a real glass has, and the composition may really crystallise or unmix. VASP then calculated the cells in r²SCAN+rVV10 at one k-point, without spin. A cell counts as relaxed if no force is over 0.15 eV/Å. A learned potential proposes how the ions follow a strain or a field, and directions in which it slides are pinned. That can leave one cell's modulus a fifth too high. The moduli are Voigt's averages, an upper bound. Neighbours are counted within 1.32 times the cation's usual distance to its three nearest anions, and their means are over the cations. The mean bond length averages each kind of bond's median. The formation energy is from the elements' crystals and molecules, whose runs had their own cutoff and k-meshes, with no correction. The electrons' responses are plain r²SCAN's. The spectrum is of independent electrons on a finer mesh, with the empty bands raised by HSE06's shift. Tauc's line is fitted where α is 30,000 to 200,000 per cm, and no gap is given where it ends well below the cells' lowest transitions. The index is at 633 nm, from ε∞ in a finite field, with that spectrum's dispersion.", "check_against_measurements": {"summary": "Against measurements on dense films and bulk glasses of oxides and oxynitrides, this method's mean error, and its root-mean-square error in a change, were: density 1% low and 5% (45 cases); Young's modulus 18% low and 21% (29 cases); index 1% high and 3% (34 cases); dielectric constant κ 3% low and 37% (76 cases); Tauc gap 13% low and 23% (31 cases, and 1 with no value). Over amorphous materials of all sorts, they were 1% high and 2% for 50 bond lengths, and 1% high and 13% for 53 coordination numbers. No formation energy or thermal conductivity was compared.", "properties": {"density": {"bar": "met", "least_change_taken_as_resolved": "12%"}, "Young's modulus": {"bar": "missed, with an error in a change of 21% (23% among films), against a bar of 11% and 64% for predicting no change", "least_change_taken_as_resolved": "26%"}, "refractive index": {"bar": "missed, with an error in a change of 4.1% among films, against a bar of 3.5% and 19% for predicting no change", "least_change_taken_as_resolved": "7%"}, "dielectric constant κ": {"bar": "missed, with an error in a change of 37% (45% among films), against a bar of 15% and 90% for predicting no change", "least_change_taken_as_resolved": "57%"}, "Tauc gap": {"bar": "missed, with an error in a change of 23%, against a bar of 9% and 39% for predicting no change", "least_change_taken_as_resolved": "26%"}, "mean bond length": {"bar": "missed, with an error in a change of 2.7% among films, against a bar of 2% and 22% for predicting no change", "least_change_taken_as_resolved": "4%"}, "mean coordination number": {"bar": "missed, with an error in a change of 13% (15% among films), against a bar of 10% and 69% for predicting no change", "least_change_taken_as_resolved": "17%"}}}, "atoms_in_the_cell": {"Hf": 6, "O": 71, "Ta": 22, "Ti": 2}, "density_g_per_cm3": 7.546, "youngs_modulus_gpa": 101.549, "mean_coordination": 5.633, "mean_bond_length_angstrom": 1.979, "formation_energy_ev_per_atom": -3.175, "static_dielectric_constant": 17.406, "refractive_index": 2.094, "tauc_gap_ev": 4.855, "bulk_modulus_gpa": 77.247, "shear_modulus_gpa": 39.64, "electronic_dielectric_constant": 4.216, "hse06_gap_between_levels_at_gamma_ev": 4.869, "failures": [], "structure_from_the_learned_potential": {"cubic_cell_side_angstrom": 11.162, "positions_angstrom": {"Hf": [[9.466, 11.161, 2.343], [4.316, 10.238, 10.958], [6.311, 8.295, 2.298], [10.288, 4.72, 1.253], [5.253, 5.693, 6.029], [10.546, 8.355, 7.244]], "O": [[1.713, 10.727, 4.445], [5.285, 4.056, 7.151], [4.692, 6.208, 9.894], [5.521, 7.218, 7.385], [7.584, 6.916, 3.036], [9.914, 9.271, 11.106], [1.727, 2.614, 0.221], [9.32, 4.218, 7.979], [1.675, 5.156, 4.783], [10.728, 10.09, 6.317], [2.743, 1.962, 2.888], [11.133, 2.279, 8.997], [3.836, 0.83, 0.618], [6.01, 4.856, 1.262], [9.805, 6.41, 4.627], [5.118, 8.811, 9.369], [7.047, 2.667, 0.563], [7.895, 9.846, 2.043], [8.76, 3.702, 4.752], [5.907, 1.672, 9.097], [2.955, 8.925, 7.843], [3.598, 0.042, 9.234], [6.297, 10.869, 10.992], [2.25, 6.614, 9.214], [11.068, 0.468, 1.151], [5.158, 2.493, 2.33], [6.358, 9.792, 6.846], [10.222, 6.701, 8.728], [3.231, 4.393, 2.163], [1.972, 10.045, 1.885], [0.488, 8.834, 8.83], [0.742, 11.116, 10.118], [8.927, 5.391, 10.942], [4.115, 6.074, 4.432], [9.192, 8.929, 4.35], [10.033, 2.877, 0.38], [2.465, 9.429, 10.606], [7.704, 2.226, 6.767], [3.71, 3.404, 4.727], [7.796, 0.09, 5.063], [1.538, 0.334, 7.254], [6.29, 8.862, 4.263], [0.372, 5.284, 10.859], [3.276, 8.478, 4.465], [0.424, 3.897, 2.622], [8.461, 8.435, 6.928], [6.235, 4.648, 3.717], [8.581, 1.624, 9.208], [8.506, 4.456, 2.373], [0.864, 7.442, 6.312], [6.997, 8.123, 0.378], [10.079, 1.673, 6.351], [6.945, 4.375, 9.395], [7.859, 9.815, 9.286], [4.564, 9.559, 1.834], [4.307, 3.439, 10.77], [8.635, 0.402, 0.373], [4.787, 6.989, 2.054], [4.347, 0.071, 3.962], [10.195, 0.717, 4.135], [1.072, 7.535, 3.679], [7.546, 7.022, 8.97], [3.351, 6.42, 6.81], [6.573, 2.262, 4.312], [7.204, 5.999, 5.747], [8.372, 1.764, 2.824], [0.789, 7.846, 0.382], [10.151, 6.631, 1.93], [1.11, 2.276, 5.033], [4.912, 1.411, 6.165], [10.701, 9.456, 2.318]], "Ta": [[1.801, 3.496, 3.832], [3.197, 9.91, 3.308], [0.168, 1.799, 10.83], [8.103, 9.588, 0.043], [5.574, 4.768, 10.61], [7.26, 1.313, 10.502], [5.95, 2.333, 7.355], [6.775, 8.665, 8.259], [2.236, 6.902, 5.148], [8.603, 5.524, 9.191], [3.418, 2.539, 1.143], [0.598, 6.875, 9.97], [10.44, 7.785, 3.309], [7.645, 9.44, 5.353], [2.044, 10.395, 8.713], [8.654, 1.838, 4.925], [0.697, 9.762, 0.507], [7.047, 3.212, 2.49], [3.86, 7.401, 8.463], [8.185, 5.577, 4.206], [4.675, 1.908, 4.219], [0.534, 0.414, 5.576]], "Ti": [[4.692, 5.399, 2.746], [9.623, 2.452, 7.979]]}}, "structure_relaxed_by_dft": {"cubic_cell_side_angstrom": 11.14, "positions_angstrom": {"Hf": [[9.431, 0.001, 2.347], [4.308, 10.191, 10.948], [6.301, 8.271, 2.287], [10.262, 4.7, 1.242], [5.258, 5.68, 5.982], [10.514, 8.318, 7.228]], "O": [[1.724, 10.714, 4.439], [5.285, 4.067, 7.133], [4.724, 6.171, 9.872], [5.518, 7.238, 7.337], [7.607, 6.918, 3.028], [9.897, 9.225, 11.031], [1.702, 2.602, 0.249], [9.32, 4.217, 7.94], [1.644, 5.172, 4.748], [10.709, 10.045, 6.292], [2.757, 1.944, 2.916], [0.005, 2.296, 8.974], [3.83, 0.814, 0.631], [6.02, 4.822, 1.293], [9.801, 6.455, 4.683], [5.106, 8.776, 9.363], [7.03, 2.665, 0.546], [7.85, 9.825, 2.025], [8.778, 3.714, 4.753], [5.902, 1.636, 9.081], [2.96, 8.901, 7.826], [3.601, 0.034, 9.231], [6.276, 10.839, 11.01], [2.258, 6.596, 9.2], [11.042, 0.466, 1.167], [5.135, 2.524, 2.325], [6.345, 9.83, 6.827], [10.188, 6.701, 8.715], [3.178, 4.372, 2.169], [1.967, 10.007, 1.882], [0.491, 8.814, 8.811], [0.735, 11.101, 10.103], [8.867, 5.381, 10.929], [4.09, 6.08, 4.409], [9.168, 8.955, 4.317], [9.976, 2.865, 0.377], [2.449, 9.406, 10.583], [7.673, 2.22, 6.725], [3.708, 3.436, 4.719], [7.763, 0.103, 4.98], [1.53, 0.351, 7.244], [6.253, 8.822, 4.258], [0.346, 5.265, 10.823], [3.314, 8.475, 4.525], [0.398, 3.853, 2.615], [8.423, 8.432, 6.909], [6.221, 4.67, 3.747], [8.587, 1.611, 9.183], [8.495, 4.466, 2.385], [0.878, 7.411, 6.345], [6.979, 8.072, 0.37], [10.047, 1.632, 6.354], [6.943, 4.327, 9.337], [7.798, 9.853, 9.27], [4.555, 9.507, 1.833], [4.311, 3.427, 10.764], [8.636, 0.38, 0.365], [4.781, 6.946, 2.028], [4.362, 0.061, 3.916], [10.185, 0.727, 4.121], [1.09, 7.602, 3.704], [7.53, 7.018, 8.949], [3.368, 6.378, 6.795], [6.565, 2.284, 4.276], [7.215, 6.009, 5.75], [8.369, 1.781, 2.8], [0.793, 7.816, 0.4], [10.175, 6.589, 1.957], [1.113, 2.278, 5.052], [4.895, 1.428, 6.138], [10.654, 9.43, 2.275]], "Ta": [[1.789, 3.497, 3.829], [3.185, 9.875, 3.321], [0.147, 1.788, 10.813], [8.081, 9.544, 0.032], [5.606, 4.736, 10.604], [7.25, 1.287, 10.475], [5.932, 2.336, 7.348], [6.756, 8.659, 8.222], [2.248, 6.901, 5.162], [8.58, 5.507, 9.161], [3.406, 2.529, 1.14], [0.599, 6.873, 9.948], [10.429, 7.787, 3.315], [7.609, 9.438, 5.333], [2.043, 10.367, 8.692], [8.634, 1.846, 4.909], [0.687, 9.74, 0.503], [7.028, 3.225, 2.479], [3.869, 7.376, 8.454], [8.204, 5.581, 4.215], [4.646, 1.91, 4.207], [0.521, 0.416, 5.57]], "Ti": [[4.657, 5.371, 2.746], [9.637, 2.452, 7.973]]}}, "run_times": ["melt and quench on the learned potential PET-MAD-S 1.6 (with VASP's single points, to correct its pressure), 6 runs (98 to 101 atoms): 6,433 to 8,288 s each on 4 vCPUs (AMD EPYC).", "r²SCAN+rVV10 relaxation in VASP, 6 runs (98 to 101 atoms): 455 to 1,977 s each on 16 vCPUs (AMD EPYC, Intel Xeon).", "r²SCAN response to a field in VASP, 4 runs (98 to 101 atoms): 1,579 to 2,398 s each on 16 vCPUs (AMD EPYC, Intel Xeon).", "r²SCAN+rVV10 force constants in VASP, 4 runs (98 to 101 atoms): 584 to 995 s each on 16 vCPUs (AMD EPYC, Intel Xeon).", "r²SCAN+rVV10 elastic constants in VASP, 6 runs (98 to 101 atoms): 808 to 2,617 s each on 16 vCPUs (AMD EPYC, Intel Xeon).", "HSE06 levels in VASP, 4 runs (98 to 101 atoms): 253 to 405 s each on 16 vCPUs (AMD EPYC).", "r²SCAN optical spectrum in VASP, 4 runs (98 to 101 atoms): 510 to 1,078 s each on 16 vCPUs (AMD EPYC, Intel Xeon)."]}